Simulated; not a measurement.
{"formula": "Au2SbS2", "space_group": "C2/m", "property": "spin–orbit splittings at the band edges", "method": {"name": "r²SCAN with spin–orbit coupling", "program": "dft", "known_error": "In our tests on 11 semiconductors with no atom heavier than tellurium, r²SCAN's split-off energies were typically 5% under the measured ones (in Carrier and Wei, arXiv:cond-mat/0403409), while its gaps are usually too narrow, and its spin splittings have had only one test against measurement (Sakano et al., arXiv:1205.3005)."}, "notes": ["The bands, and so the gap, were made self-consistent with spin–orbit coupling, with no atom moved.", "The crystal has an inversion, which with time reversal keeps every level twofold, so no band's spins are split.", "Coordinates of k are in the reciprocal axes of the conventional cell.", "The remaining notes are on the crystal's structure and ground state.", "Without spin–orbit coupling, a narrow gap in r²SCAN+rVV10 of a compound of Sb, Te, Hg or Tl can be too wide as well as too narrow."], "structure": {"cell": {"a": 6.506, "b": 14.528, "c": 5.139, "beta": 94.18}, "sites": [["Au", "4e", 0.25, 0.25, 0], ["Au", "4h", 0, 0.1323, 0.5], ["Sb", "4i", 0.2101, 0, 0.9407], ["S", "8j", 0.2046, 0.3746, 0.7256]], "relaxed_in": "r²SCAN+rVV10", "starting_structure": "a calculated one, made by putting other elements into a structure from the Materials Project or the Crystallography Open Database and relaxing it with the learned potential PET-OMat"}, "values": {"r²SCAN_gap_without_the_coupling_eV": 0.8, "r²SCAN_gap_with_the_coupling_eV": 0.72, "valence_top_at": "zone-boundary point k = (0, 0, 0.5)", "conduction_bottom_at": "near k = (0.49, 0, −0.49)", "valence_spin_splitting_meV": 0, "valence_spin_splitting_coefficient_α_eV_Å": 0, "conduction_spin_splitting_meV": 0, "conduction_spin_splitting_coefficient_α_eV_Å": 0}, "ground_state": {"method": "r²SCAN+rVV10", "program": "dft", "energy_above_hull_meV_per_atom": 34, "magnetic_order": "none"}, "notes_on_the_results": {"notes": ["Without the coupling, neither edge is a threefold level that lies clear of the other bands, so no split-off energy is given."]}, "run_times": {"this_property": ["r²SCAN single point, 2 runs (10 atoms): 7 s (45 k-points) and 16 s (162 k-points) on 4 vCPUs (AMD EPYC).", "r²SCAN single point with band energies (10 atoms, 90 k-points, bands at 170 k-points): 16 s on 16 vCPUs (AMD EPYC).", "r²SCAN single point with band energies, 3 runs (10 atoms, 90 k-points): from 12 s (bands at 15 k-points) to 17 s (bands at 45 k-points) on 4 vCPUs (AMD EPYC), summing to 43 s.", "r²SCAN+SOC single point with band energies (10 atoms, 64 k-points, with a search for the band edges over many further k-points): 42 s on 16 vCPUs (AMD EPYC).", "Together these used 20 vCPU-minutes."]}}